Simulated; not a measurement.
{"formula": "Sc2TiIn3", "space_group": "Cmmm", "property": "relaxed structure and formation energy", "method": {"name": "r²SCAN", "program": "dft", "known_error": "On alloys and other crystals with few anions or none in our tests, it missed measured formation enthalpies by 0.05 eV per atom and volumes by 1.5% on average. Its competing phases and elements may have used any of our builds. Put on one zero, their energies agreed within 0.13 meV per atom in nine of ten, but about one magnetic run in fifty ended in another state."}, "notes": ["A learned potential took the relaxation's first steps, and DFT finished it. No distortion of lower symmetry was looked for, except any that an order of spins or orbitals brings, so the crystal may be unstable against one.", "The hull is built from a list of measured and predicted phases of these elements, in the same method. Most of those were relaxed by a learned potential and then loosely by DFT, which in a few left the potential's cell as it was.", "In our tests the cohesive energies of 22 transition metals missed by 0.4 eV per atom on average, and a compound carries its elements' errors in proportion.", "The states at the Fermi level are averaged over about 0.1 eV.", "A label such as Sc1 counts that element's sites, in the structure's order.", "The formation energy is relative to hcp Sc (ferromagnetic in r²SCAN, unlike the real metal; the moments lower that metal by about 40 meV per Sc atom), ω-Ti (lower in r²SCAN than its usual form) and tetragonal In.", "Our list of phases has no other structure of this formula, so none was compared.", "r²SCAN can give a metal moments that are too large, or that the real one lacks, and can choose the wrong order."], "structure": {"cell": {"a": 4.398, "b": 13.197, "c": 8.787}, "sites": [["Sc", "2a", 0, 0, 0], ["Sc", "2d", 0, 0, 0.5], ["Sc", "4i", 0, 0.3341, 0], ["Ti", "4j", 0, 0.3278, 0.5], ["In", "4l", 0, 0.5, 0.2558], ["In", "8n", 0, 0.1678, 0.255]], "relaxed_in": "r²SCAN", "before_relaxation": {"source": "a calculated one from the Alexandria database", "space_group": "Cmmm", "cell": {"a": 4.437, "b": 13.254, "c": 8.73}, "sites": [["Sc", "2a", 0, 0, 0], ["Sc", "2d", 0, 0, 0.5], ["Sc", "4i", 0, 0.3341, 0], ["Ti", "4j", 0, 0.3267, 0.5], ["In", "4l", 0, 0.5, 0.2573], ["In", "8n", 0, 0.1678, 0.2558]]}}, "values": {"formation_energy_eV_per_atom": -0.459, "energy_above_hull_meV_per_atom": 0, "cohesive_energy_eV_per_atom": 3.78, "band_gap_eV": 0.0, "states_at_fermi_level_per_eV_per_atom": 0.43, "unenhanced_sommerfeld_coefficient_mJ_per_K2_per_mol_of_atoms": 1.02, "density_g_per_cm3": 6.28, "volume_Å3_per_atom": 21.25, "magnetic_order": "ferromagnetic", "kind_of_order_is_decided_in_this_method": true, "net_moment_μB_per_formula_unit": 0.72, "dimensions_of_bonding": 3, "is_polar": false, "nearest_neighbours_Å": {"Ti–Ti": 3.01, "Ti–In": 3.02, "Sc–In": 3.07, "Sc–Sc": 3.1}, "neighbours": {"Sc1": "4 Sc at 3.10 Å and 8 In (4 at 3.14 and 4 at 3.15 Å) [cuboctahedron]", "Sc2": "8 In (4 at 3.07 and 4 at 3.09 Å) and 4 Ti at 3.16 Å [cuboctahedron]", "Sc3": "4 Sc (2 at 3.10 and 2 at 3.13 Å) and 8 In at 3.14 Å [cuboctahedron]", "Ti": "2 Ti at 3.01 Å, 8 In (2 at 3.02, 4 at 3.08 and 2 at 3.13 Å) and 2 Sc at 3.16 Å [cuboctahedron]", "In1": "6 Sc (2 at 3.07 and 4 at 3.14 Å), 4 In at 3.12 Å and 2 Ti at 3.13 Å [cuboctahedron]", "In2": "3 Ti (1 at 3.02 and 2 at 3.08 Å), 5 Sc (1 at 3.09, 3 at 3.14 and 1 at 3.15 Å) and 4 In (2 at 3.09 and 2 at 3.12 Å) [cuboctahedron]"}, "lowest_mixture_of_other_formulas": [{"formula": "ScIn", "space_group": "P4/mmm", "share_of_atoms": 0.667, "formation_energy_eV_per_atom": -0.556, "structure_is_from": "the Materials Project"}, {"formula": "TiIn", "space_group": "P4/mmm", "share_of_atoms": 0.333, "formation_energy_eV_per_atom": -0.263, "structure_is_from": "the Materials Project"}], "energy_above_that_mixture_meV_per_atom": -1}, "run_times": {"relaxation_and_ground_state": ["The learned potential PET-MAD, first guess at the structure, which DFT may not use (12 atoms): 10 s on 4 vCPUs (Intel Xeon).", "r²SCAN single point, 7 runs (12 atoms): from 14 s (120 k-points, light settings) to 27 s (144 k-points, spin-polarised, light settings) on 4 vCPUs (AMD EPYC), summing to 2.6 min.", "r²SCAN single point, 14 runs (spin-polarised): from 11 s (12 atoms, 160 k-points, light settings) to 89 s (24 atoms, 192 k-points) on 16 vCPUs (AMD EPYC), summing to 7.1 min.", "r²SCAN relaxation, 2 runs (12 atoms, spin-polarised): 19 s (144 k-points, 5 steps) and 36 s (384 k-points, 4 steps) on 16 vCPUs (AMD EPYC).", "r²SCAN single point (24 atoms, 64 k-points, spin-polarised, light settings): 2.1 min on 16 vCPUs (AMD EPYC).", "r²SCAN single point with band energies (12 atoms, 384 k-points, bands at 166 k-points, spin-polarised): 38 s on 16 vCPUs (AMD EPYC).", "Together these used 3.1 vCPU-hours."]}}